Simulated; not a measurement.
{"series": "The open step along [1-100] on Co(0001)", "what_changes": "the terraces' width", "about": "These values are gathered from the members' own records, and the series may have further members that aren't given here. A pair of members is compared in the methods that have both. The methods disagree on it if two put it in opposite orders, each by more than any stated margin, and it's otherwise too close to tell if one is within that margin. Signs are counted likewise. A percentage is null where the mean size is within the margin. Agreement between methods doesn't show that they're right.", "quantities": [{"quantity": "the step's energy, in meV/Å", "methods_and_checks": ["Single points in VASP on PBEsol's structures, each stretched to the method's own bulk lattice, at 0 K and with no reconstruction. The slabs are about 18 Å thick, with 0.3 eV of smearing. The method missed our check against 13 measured step energies: r²SCAN+rVV10 was within 20% on Cu, Ag, Pt and Pb, but far off on TiN(111) and Nb(110). Its dipoles were 28% and 76% under two measured ones. For cobalt, r²SCAN+rVV10 may be unreliable. Unlike PBEsol, RPBE and the LDA, it puts the fcc crystal below the hcp one in our runs, and its energies of steps on fcc Co(100) are 53 to 71% above PBEsol's."], "members": [{"member": "2.5 Å, on (11-24)", "r²SCAN+rVV10": 200.8, "PBEsol": 222.5, "RPBE": 174.3, "LDA": 240.7}, {"member": "3.7 Å, on (11-26)", "r²SCAN+rVV10": 192.5, "PBEsol": 215.2, "RPBE": 170.0, "LDA": 231.0}, {"member": "4.9 Å, on (11-28)", "r²SCAN+rVV10": 194.9, "PBEsol": 215.4, "RPBE": 169.8, "LDA": 232.2}, {"member": "6.1 Å, on (1 1 -2 10)", "r²SCAN+rVV10": 196.9, "PBEsol": 215.1, "RPBE": 171.1, "LDA": 231.0}], "agreement": {"margin": 3.0, "all methods": {"on_each_member's_sign": {"agree": 4, "disagree": 0}, "on_each_pair's_order": {"agree": 3, "disagree": 0, "too_close_to_tell": 3}}, "PBEsol against r²SCAN+rVV10": {"on_each_member's_sign": {"agree": 4, "disagree": 0}, "on_each_pair's_order": {"agree": 3, "disagree": 0, "too_close_to_tell": 3}, "mean_difference": 20.8, "mean_absolute_difference_as_percent_of_the_mean_size": 10.6, "mean_absolute_difference_in_changes_between_members_as_percent_of_their_mean_size": 54.6}, "RPBE against r²SCAN+rVV10": {"on_each_member's_sign": {"agree": 4, "disagree": 0}, "on_each_pair's_order": {"agree": 3, "disagree": 0, "too_close_to_tell": 3}, "mean_difference": -25.0, "mean_absolute_difference_as_percent_of_the_mean_size": 12.7, "mean_absolute_difference_in_changes_between_members_as_percent_of_their_mean_size": 47.2}, "LDA against r²SCAN+rVV10": {"on_each_member's_sign": {"agree": 4, "disagree": 0}, "on_each_pair's_order": {"agree": 3, "disagree": 0, "too_close_to_tell": 3}, "mean_difference": 37.4, "mean_absolute_difference_as_percent_of_the_mean_size": 19.1, "mean_absolute_difference_in_changes_between_members_as_percent_of_their_mean_size": 69.1}}}, {"quantity": "the step's dipole, in debye for each period", "methods_and_checks": ["Single points in VASP on PBEsol's structures, each stretched to the method's own bulk lattice, at 0 K and with no reconstruction. The slabs are about 18 Å thick, with 0.3 eV of smearing. The method missed our check against 13 measured step energies: r²SCAN+rVV10 was within 20% on Cu, Ag, Pt and Pb, but far off on TiN(111) and Nb(110). Its dipoles were 28% and 76% under two measured ones. For cobalt, r²SCAN+rVV10 may be unreliable. Unlike PBEsol, RPBE and the LDA, it puts the fcc crystal below the hcp one in our runs, and its energies of steps on fcc Co(100) are 53 to 71% above PBEsol's."], "members": [{"member": "2.5 Å, on (11-24)", "r²SCAN+rVV10": 0.251, "PBEsol": 0.248, "RPBE": 0.234, "LDA": 0.242}, {"member": "3.7 Å, on (11-26)", "PBEsol": 0.33, "RPBE": 0.306, "LDA": 0.315}, {"member": "4.9 Å, on (11-28)", "r²SCAN+rVV10": 0.368, "PBEsol": 0.359, "RPBE": 0.345, "LDA": 0.342}, {"member": "6.1 Å, on (1 1 -2 10)", "r²SCAN+rVV10": 0.381, "PBEsol": 0.385, "RPBE": 0.366, "LDA": 0.359}], "agreement": {"margin": 0.02, "all methods": {"on_each_member's_sign": {"agree": 4, "disagree": 0}, "on_each_pair's_order": {"agree": 5, "disagree": 0, "too_close_to_tell": 1}}, "RPBE against PBEsol": {"on_each_member's_sign": {"agree": 4, "disagree": 0}, "on_each_pair's_order": {"agree": 6, "disagree": 0}, "mean_difference": -0.0178, "mean_absolute_difference_as_percent_of_the_mean_size": 5.4, "mean_absolute_difference_in_changes_between_members_as_percent_of_their_mean_size": 8.0}, "LDA against PBEsol": {"on_each_member's_sign": {"agree": 4, "disagree": 0}, "on_each_pair's_order": {"agree": 5, "disagree": 0, "too_close_to_tell": 1}, "mean_difference": -0.016, "mean_absolute_difference_as_percent_of_the_mean_size": 4.8, "mean_absolute_difference_in_changes_between_members_as_percent_of_their_mean_size": 14.1}, "r²SCAN+rVV10 against PBEsol": {"on_each_member's_sign": {"agree": 3, "disagree": 0}, "on_each_pair's_order": {"agree": 2, "disagree": 0, "too_close_to_tell": 1}, "mean_difference": 0.00267, "mean_absolute_difference_as_percent_of_the_mean_size": 1.6, "mean_absolute_difference_in_changes_between_members_as_percent_of_their_mean_size": 9.5}}}]}